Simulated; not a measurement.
{"material": "amorphous SiO₂/largely crystalline HfO₂ with an oxide layer of 75% Ti and 25% Sr", "family": "dipole layers between amorphous silica and largely crystalline hafnia", "design": {"dopant": "Ti", "codopant": "Sr", "share": 25}, "added_cations_1e14_per_cm2": {"Sr": 1.81, "Ti": 5.44}, "method": "Learned potentials made this structure. NEP89 quenched the two films, and PET-MAD relaxed them, and then, with every mass set to 25 u, melted the middle of the stack at 5000 K, held it at 3200 K for 4.5 ps, cooled it to 1400 K in 9 ps and then to 100 K, and relaxed it. r²SCAN at 500 eV (PAW, Γ point, dipole correction) then relaxed it for up to 12 steps, towards 0.12 eV/Å. Atoms tagged 0 stayed where the potentials put them, and those tagged 2 moved as one body. The undoped stacks' and crystalline oxides' values were calculated beforehand in the DFT code, with the same PAW files. A threshold shift is the vacuum step of a blank, which is the same stack with a layer of HfO₂, less this stack's.", "check_against_measurements": "This method missed its check: for six elements, differences between mean shifts were 0.32 V off, where 0.25 was allowed and predicting no change gives 0.44. That supports a large change's direction, and not its size. The other quantities are unchecked. Measured with Sr alone, in other stacks: the most negative of five caps of unknown dose (Kirsch et al., Applied Physics Letters, 2008), whose shifts were 0.25 to 0.6 V in size (Sivasubramani et al., VLSI Symposium 2007). Measured with Ti alone, in other stacks: about +0.25 V for 1 nm of its oxide (Maeng et al., Applied Physics Letters 96, 082905, 2010).", "limits": "There is no silicon channel, gate metal or fixed charge, and the layer was put at the interface by hand. The potentials have no explicit long-range electrostatics. PET-MAD's energies favour large dipoles more than r²SCAN's do, so it probably exaggerates differences between layers. The slab's free faces can set its gap. The melt's height is fixed by an assumed volume for each oxide, which the added thickness mostly repeats.", "note": "This is one small glass. Its step scatters from glass to glass by 0.6 to 1.2 V, depending on the layer, so only the mean of many is a prediction. A state's shares are as the DFT code divides it among the atoms, and another division would give other shares.", "zero_of_the_shifts": "The blank only adds HfO₂ to HfO₂, which should shift nothing, yet its vacuum step lies 0.26 ± 0.05 V from that of the stack with no layer, for an unknown cause. So the zero of these shifts is unsure by about that much, and those from the blank were mostly more negative than the measured ones.", "threshold_shift_of_all_cells_V": {"mean": -0.443, "standard_error": 0.079, "cells": 128, "mean_from_the_stack_with_no_layer": -0.178}, "r2SCAN": {"vacuum_step_hafnia_less_silica_eV": -0.839, "slab_gap_eV": 2.975, "highest_filled_state_shares": {"Si": 0.0, "O": 0.95, "Hf": 0.04, "Ti": 0.0, "Sr": 0.0}, "lowest_empty_state_shares": {"Si": 0.0, "O": 0.22, "Hf": 0.02, "Ti": 0.75, "Sr": 0.0}, "threshold_shift_V": -0.944, "largest_force_left_eV_per_angstrom": 0.1, "dopants": {"Sr": {"effective_coordination_number": 5.99, "oxygen_bond_angstrom": 2.552, "share_of_its_oxygens_on_Si": 0.29, "share_of_its_oxygens_on_Hf": 0.57}, "Ti": {"effective_coordination_number": 4.79, "oxygen_bond_angstrom": 1.896, "share_of_its_oxygens_on_Si": 0.29, "share_of_its_oxygens_on_Hf": 0.52}}, "Si_O_Si_bridges": 44, "oxygens_on_one_Si": 8, "O_O_bonds": 0}, "structure_from_the_learned_potentials": {"cell_angstrom": [10.5, 10.5, 29.0], "elements": "Si Si Si O O Si O Si O O O O O Si O Si O Si O O O Si O O Si O O O O O Si Si Si O Si Si O Si O O O O Si O Si O O O O O Si Si O O O Si Si O O O Si O O Si O O O O O O O O O O Hf O Hf Hf Hf O O Hf O O O O O O Hf Hf O Hf Hf O O Hf Hf O O Hf Hf Hf O O O Hf O Hf O Hf Hf O O O O O Hf O O Hf O O O O O O O O O O Hf O O O O O Hf O O Hf O O O Hf O Ti O Sr O O O O Ti O Sr Ti O Ti O O O O O O Ti Ti", "tags": "0111111110000101010111011111001000110011111001111100000000010000100101112111222211211221122121221212212121112212111211221111212112112221212222211111111111111111111111", "positions_angstrom": [[6.223, 4.49, 6.569], [6.287, 4.624, 9.683], [8.306, 2.565, 10.716], [2.901, 0.265, 15.248], [0.65, 10.035, 13.749], [1.092, 5.487, 11.099], [0.832, 4.91, 9.6], [10.206, 3.38, 12.946], [0.05, 4.809, 12.179], [4.187, 0.811, 5.918], [7.568, 8.087, 6.02], [6.368, 3.982, 8.097], [7.666, 4.291, 5.821], [5.094, 7.773, 12.364], [9.73, 7.758, 7.501], [3.61, 10.285, 11.605], [4.166, 2.169, 8.113], [7.561, 0.032, 14.38], [9.373, 4.705, 7.756], [8.792, 2.849, 12.244], [3.04, 0.824, 12.672], [7.849, 7.706, 14.056], [4.89, 8.663, 6.374], [1.854, 7.361, 15.716], [9.874, 9.519, 12.862], [7.059, 6.066, 9.999], [9.253, 8.069, 13.24], [6.872, 9.111, 10.552], [3.679, 10.112, 8.212], [10.27, 10.38, 7.229], [7.305, 10.31, 9.508], [9.988, 9.17, 8.243], [6.169, 7.696, 6.829], [6.127, 0.39, 8.394], [6.441, 7.609, 9.996], [4.09, 5.081, 11.916], [9.416, 6.224, 5.472], [9.2, 7.764, 5.966], [9.505, 3.054, 9.791], [2.53, 4.965, 11.569], [4.42, 9.24, 12.594], [7.912, 1.113, 15.577], [1.115, 8.698, 10.491], [8.571, 9.499, 8.92], [10.389, 3.931, 8.768], [5.028, 7.528, 10.746], [7.846, 1.064, 10.377], [7.008, 3.504, 10.586], [1.044, 7.112, 10.908], [8.689, 0.11, 13.185], [9.216, 4.729, 6.125], [3.746, 9.859, 6.592], [6.428, 7.874, 8.453], [5.076, 3.48, 5.964], [2.205, 9.547, 6.051], [0.645, 10.102, 5.896], [0.906, 2.618, 6.226], [0.977, 9.071, 8.863], [0.717, 1.18, 5.424], [4.854, 4.807, 10.471], [3.995, 2.358, 6.492], [5.842, 6.102, 6.531], [2.51, 2.918, 6.1], [4.596, 0.791, 8.875], [4.437, 0.645, 10.482], [0.59, 2.769, 7.846], [10.373, 3.712, 5.549], [2.518, 9.347, 10.898], [10.183, 8.895, 5.2], [6.604, 7.716, 12.927], [4.509, 8.284, 15.163], [10.402, 9.439, 11.309], [9.754, 4.622, 21.977], [8.07, 0.748, 20.175], [8.004, 4.724, 18.355], [1.036, 6.014, 20.161], [1.005, 0.487, 22.27], [6.254, 8.395, 23.367], [2.75, 3.148, 23.37], [6.254, 9.869, 21.978], [0.824, 1.486, 15.858], [9.777, 2.044, 19.658], [6.253, 1.896, 21.785], [0.946, 0.814, 20.116], [4.513, 8.552, 19.931], [4.502, 1.852, 23.742], [1.004, 1.857, 23.742], [8.046, 3.284, 19.785], [6.173, 2.222, 19.758], [9.753, 3.15, 23.37], [2.755, 9.872, 21.984], [9.807, 7.478, 19.582], [6.25, 3.147, 23.369], [1.124, 8.417, 19.402], [1.004, 7.105, 23.743], [9.757, 8.4, 23.371], [4.652, 9.972, 18.371], [2.754, 1.899, 21.784], [6.207, 3.505, 18.146], [4.503, 0.485, 22.269], [4.501, 5.733, 22.263], [8.035, 9.932, 18.551], [6.257, 7.145, 21.78], [4.54, 5.962, 20.026], [7.999, 1.852, 23.741], [9.486, 2.321, 16.246], [6.256, 5.969, 18.114], [2.588, 1.998, 19.659], [8.004, 7.102, 23.736], [1.003, 5.738, 22.267], [6.286, 7.371, 19.666], [1.0, 4.299, 23.796], [4.355, 2.821, 16.765], [2.7, 2.839, 14.8], [4.216, 5.311, 16.038], [4.502, 4.293, 23.791], [0.943, 4.754, 18.582], [4.272, 3.277, 19.657], [9.76, 1.901, 21.786], [2.754, 8.397, 23.369], [2.879, 0.691, 18.005], [2.704, 5.863, 18.137], [9.396, 0.969, 17.914], [0.954, 3.34, 20.007], [8.002, 4.294, 23.792], [7.95, 5.981, 20.067], [9.756, 9.872, 21.983], [8.036, 8.534, 20.046], [2.104, 3.147, 17.814], [6.253, 4.619, 21.977], [2.805, 7.402, 19.624], [7.796, 3.5, 16.465], [4.505, 7.1, 23.736], [2.752, 7.149, 21.783], [9.764, 7.151, 21.784], [4.523, 0.758, 20.068], [8.002, 5.734, 22.265], [9.439, 8.687, 17.954], [2.75, 4.621, 21.981], [8.003, 0.483, 22.27], [4.506, 9.542, 23.794], [8.002, 9.544, 23.795], [1.006, 9.547, 23.8], [4.55, 4.771, 18.246], [3.392, 8.408, 17.71], [2.626, 1.897, 16.532], [5.189, 0.228, 16.382], [1.027, 9.397, 16.985], [6.066, 0.272, 13.862], [4.225, 6.488, 12.783], [7.88, 6.322, 14.768], [6.345, 8.844, 18.167], [6.259, 2.239, 16.572], [9.889, 3.462, 17.93], [7.387, 4.305, 13.873], [4.229, 3.777, 14.924], [0.822, 2.252, 12.798], [1.702, 1.056, 13.897], [9.769, 5.923, 18.219], [5.825, 2.817, 14.891], [7.653, 9.03, 15.018], [6.434, 0.981, 18.214], [4.611, 4.09, 13.082], [9.745, 3.491, 14.495], [4.614, 10.047, 14.832], [3.429, 7.16, 16.216]]}, "structure_after_r2SCAN": {"cell_angstrom": [10.5, 10.5, 29.0], "elements": "Si Si Si O O Si O Si O O O O O Si O Si O Si O O O Si O O Si O O O O O Si Si Si O Si Si O Si O O O O Si O Si O O O O O Si Si O O O Si Si O O O Si O O Si O O O O O O O O O O Hf O Hf Hf Hf O O Hf O O O O O O Hf Hf O Hf Hf O O Hf Hf O O Hf Hf Hf O O O Hf O Hf O Hf Hf O O O O O Hf O O Hf O O O O O O O O O O Hf O O O O O Hf O O Hf O O O Hf O Ti O Sr O O O O Ti O Sr Ti O Ti O O O O O O Ti Ti", "tags": "0111111110000101010111011111001000110011111001111100000000010000100101112111222211211221122121221212212121112212111211221111212112112221212222211111111111111111111111", "positions_angstrom": [[6.223, 4.49, 6.569], [6.296, 4.64, 9.66], [8.291, 2.575, 10.702], [2.881, 0.231, 15.135], [0.606, 9.992, 13.708], [1.104, 5.477, 11.054], [0.84, 4.935, 9.546], [10.212, 3.382, 12.873], [0.038, 4.808, 12.106], [4.187, 0.811, 5.918], [7.568, 8.087, 6.02], [6.368, 3.982, 8.097], [7.666, 4.291, 5.821], [5.06, 7.734, 12.336], [9.73, 7.758, 7.501], [3.614, 10.27, 11.56], [4.166, 2.169, 8.113], [7.527, 0.051, 14.231], [9.373, 4.705, 7.756], [8.772, 2.853, 12.23], [3.031, 0.8, 12.617], [7.819, 7.7, 14.032], [4.89, 8.663, 6.374], [1.859, 7.37, 15.514], [9.845, 9.484, 12.797], [7.08, 6.072, 10.006], [9.196, 8.046, 13.169], [6.886, 9.112, 10.556], [3.679, 10.112, 8.212], [10.27, 10.38, 7.229], [7.304, 10.311, 9.506], [9.988, 9.17, 8.243], [6.169, 7.696, 6.829], [6.127, 0.39, 8.394], [6.454, 7.614, 9.997], [4.076, 5.075, 11.814], [9.416, 6.224, 5.472], [9.2, 7.764, 5.966], [9.509, 3.07, 9.8], [2.518, 4.881, 11.507], [4.422, 9.22, 12.538], [7.906, 1.132, 15.411], [1.132, 8.678, 10.47], [8.571, 9.499, 8.92], [10.389, 3.931, 8.768], [5.026, 7.532, 10.71], [7.841, 1.078, 10.353], [6.999, 3.523, 10.574], [1.088, 7.099, 10.896], [8.669, 0.091, 13.055], [9.216, 4.729, 6.125], [3.746, 9.859, 6.592], [6.428, 7.874, 8.453], [5.076, 3.48, 5.964], [2.205, 9.547, 6.051], [0.645, 10.102, 5.896], [0.906, 2.618, 6.226], [0.977, 9.071, 8.863], [0.717, 1.18, 5.424], [4.831, 4.842, 10.364], [3.995, 2.358, 6.492], [5.842, 6.102, 6.531], [2.51, 2.918, 6.1], [4.596, 0.791, 8.875], [4.457, 0.647, 10.474], [0.59, 2.769, 7.846], [10.373, 3.712, 5.549], [2.536, 9.333, 10.85], [10.183, 8.895, 5.2], [6.566, 7.601, 12.902], [4.517, 8.274, 14.989], [10.406, 9.404, 11.264], [9.786, 4.632, 21.761], [8.112, 0.753, 19.961], [8.041, 4.744, 18.153], [1.08, 6.026, 19.942], [1.036, 0.497, 22.054], [6.285, 8.405, 23.151], [2.781, 3.159, 23.153], [6.285, 9.879, 21.762], [0.848, 1.504, 15.683], [9.811, 2.05, 19.458], [6.285, 1.907, 21.568], [0.98, 0.827, 19.894], [4.533, 8.568, 19.729], [4.533, 1.862, 23.526], [1.035, 1.867, 23.526], [8.082, 3.296, 19.564], [6.202, 2.244, 19.556], [9.785, 3.161, 23.153], [2.786, 9.882, 21.768], [9.834, 7.48, 19.372], [6.282, 3.158, 23.153], [1.151, 8.432, 19.204], [1.035, 7.115, 23.527], [9.788, 8.41, 23.155], [4.67, 9.975, 18.184], [2.786, 1.909, 21.568], [6.236, 3.533, 17.949], [4.535, 0.495, 22.053], [4.533, 5.744, 22.046], [8.064, 9.93, 18.346], [6.288, 7.156, 21.564], [4.562, 5.978, 19.808], [8.031, 1.862, 23.524], [9.504, 2.317, 16.092], [6.29, 5.988, 17.908], [2.617, 2.017, 19.464], [8.036, 7.112, 23.52], [1.034, 5.749, 22.05], [6.316, 7.386, 19.455], [1.031, 4.309, 23.58], [4.39, 2.821, 16.595], [2.747, 2.804, 14.621], [4.247, 5.305, 15.841], [4.534, 4.304, 23.574], [0.981, 4.764, 18.374], [4.299, 3.292, 19.44], [9.791, 1.912, 21.57], [2.786, 8.408, 23.153], [2.917, 0.705, 17.824], [2.734, 5.881, 17.906], [9.434, 0.959, 17.715], [0.99, 3.361, 19.807], [8.033, 4.305, 23.576], [7.984, 5.995, 19.854], [9.788, 9.882, 21.766], [8.065, 8.543, 19.84], [2.136, 3.157, 17.613], [6.284, 4.629, 21.761], [2.827, 7.411, 19.415], [7.822, 3.499, 16.288], [4.536, 7.11, 23.52], [2.784, 7.159, 21.566], [9.796, 7.161, 21.567], [4.564, 0.774, 19.862], [8.034, 5.744, 22.049], [9.466, 8.682, 17.749], [2.782, 4.632, 21.765], [8.035, 0.494, 22.053], [4.537, 9.552, 23.578], [8.034, 9.554, 23.579], [1.037, 9.558, 23.583], [4.588, 4.794, 18.044], [3.4, 8.421, 17.51], [2.669, 1.903, 16.357], [5.2, 0.243, 16.193], [1.058, 9.426, 16.809], [6.047, 0.293, 13.683], [4.121, 6.481, 12.69], [7.896, 6.361, 14.822], [6.366, 8.864, 17.972], [6.287, 2.25, 16.403], [9.932, 3.464, 17.733], [7.416, 4.386, 13.8], [4.267, 3.764, 14.755], [0.792, 2.223, 12.701], [1.656, 1.024, 13.815], [9.808, 5.924, 18.014], [5.864, 2.826, 14.71], [7.592, 9.067, 14.912], [6.47, 1.006, 18.012], [4.692, 4.097, 12.933], [9.795, 3.551, 14.42], [4.597, 10.046, 14.664], [3.421, 7.153, 16.04]]}, "run_times": ["melt and quench of 2 cells with the learned potential PET-MAD, 64 runs (166 atoms): 2,059 to 6,243 s each on 4 vCPUs (AMD EPYC, Intel Xeon).", "r²SCAN relaxation, 128 runs (166 atoms): 95 to 902 s each on 16 vCPUs (AMD EPYC, Intel Xeon).", "HSE06 single point, 4 runs (166 atoms): 474 to 616 s each on 16 vCPUs (AMD EPYC)."]}